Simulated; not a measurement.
{"reaction": "Sn(OtBu)4 → Sn(OtBu)3 + OtBu", "what": "Loss of OtBu from tetrakis(tert-butoxo)tin as a radical, in the gas", "ligands": {"OtBu": "tert-butoxo"}, "about": "Each species is calculated as one uncharged molecule in vacuum, in its lowest form found, whatever its form in a real solid, liquid or vapour. Molecules are chosen to fill series, and some have never been made.", "series": ["Loss of OtBu from M(OtBu)4 as a radical, in the gas", "Loss of X from SnX4 as a radical, in the gas", "Loss of OtBu from Sn(OtBu)Z3 as a radical, in the gas"], "method": {"program": "The DFT code, in Gaussian basis sets, with all electrons and scalar relativity (X2C).", "structures": "Shapes, conformers and spins were searched with the learned potential OrbMol-v2. The lowest few of each spin were then relaxed in PBE0-D3(BJ), which also gave the harmonic vibrations. That used x2c-TZVPPall on C and H, and the energies' basis on other atoms.", "energies": "Single points on those structures, each with a search for lower electronic states, in x2c-TZVPPall (quadruple zeta from K on) with added diffuse functions, and with no counterpoise correction. Open shells are unrestricted, and so is a singlet where that lowers it. Each species has the spin that is lowest in ωB97M-V, which is the main method. ωB97M(2) is a double hybrid.", "thermal_terms": "An ideal gas at 1 bar, of rigid rotors with PBE0-D3(BJ)'s unscaled harmonic vibrations. The entropy of modes under about 100 cm⁻¹ is damped by Grimme's formula. Only one conformer counts, so entropies and free energies of floppy molecules are rough. All the methods share these terms, and the spin–orbit shift.", "charges_and_bond_orders": "Intrinsic charges and spin populations come from the DFT code's own form of intrinsic atomic orbitals, and bond orders are Wiberg–Mayer indices in similar orbitals.", "spin_orbit_coupling": "Its shift is that of self-consistent two-component PBE0, in a triple-zeta basis with spin–orbit core potentials on heavy atoms. A light degenerate radical has its first-order lowering instead, and a free F, Cl or Br atom has its hydride's shift plus that lowering (an atom's from the DFT code's built-in PBE atom)."}, "check_against_measurements": "This reaction counts as unchecked, as the check had too few cases like it. On 36 measured main-group bond enthalpies (nearly all to H, halogens or alkyls, and none of them to Ga or In), ωB97M-V is off by a mean of 10 kJ/mol (3.1%), and passes the marks that were set beforehand.", "check_of_the_search": "Of 139 random reactions that were searched again, with 2.5 times the effort and other random starts, 0 of 263 species and 2 of 32 saddles came out over 4 kJ/mol lower. The largest fall in a barrier was 41 kJ/mol (13%). The reaction enthalpies moved by a mean of 0.1 kJ/mol (0.04%). That leaves out 1 whose repeat hadn't ended.", "products_less_reactants": {"enthalpy_at_298_K_kJ_per_mol": {"ωB97M-V": 331.6, "PBE0-D3(BJ)": 308.0, "r²SCAN-D4": 297.6, "ωB97M(2)": 338.0}, "agreement": "The 4 values agree on its sign. They span 40 kJ/mol, or 12% of ωB97M-V's.", "its_parts_kJ_per_mol": {"ωB97M-V electronic energy": 342.6, "spin–orbit shift": -0.9, "PBE0-D3(BJ) zero-point energy": -11.2, "heating to 298 K": 1.1}, "PBE0-D3(BJ)_entropy_at_298_K_J_per_mol_K": 210, "ωB97M-V_Gibbs_energy_at_1_bar_kJ_per_mol": {"298 K": 269, "500 K": 224, "700 K": 179}, "D3(BJ)_dispersion's_part_of_PBE0's_value_kJ_per_mol": 27.6}, "the_broken_bond_in_PBE0-D3(BJ)": {"ligand": "OtBu", "distances_Å": {"Sn–O": 1.95}, "bond_order": 0.73, "relaxed_force_constant_N_per_m": 321, "ligand's_intrinsic_charge_e": -0.44, "ligand's_Bader_charge_e": -0.61, "electronic_energy_to_part_the_unrelaxed_fragments_kJ_per_mol": 338, "their_relaxation_afterwards_kJ_per_mol": {"the rest": -15, "the ligand": -6}}, "ceilings_on_the_rate": {"method": "A rough ceiling, as no path was searched: the equilibrium constant, times the rate at which the two products would rejoin if every collision of hard spheres 5 Å across did so, and at most kT/h. A barrier to rejoining, a change of spin or the need to line up makes the real rate lower, perhaps by powers of ten. It's the forward rate alone, in the high-pressure limit, so a small molecule at a reactor's pressure can be far slower, and a surface far faster. The rates aren't checked against measurements, and an error of 10 kJ/mol changes one 8-fold at 300 °C. The methods share their entropies, whose error can be tenfold too, and isn't in the spread.", "200 °C": {"log10_of_the_rate_per_s": {"ωB97M-V": -15.7, "PBE0-D3(BJ)": -13.1, "r²SCAN-D4": -12.0, "ωB97M(2)": -16.4}, "spread_across_methods_in_powers_of_ten": 4.5, "in_ωB97M-V": {"set_by": "the products' parting", "ΔH_kJ_per_mol": 330, "log10_of_the_prefactor_of_exp(−ΔH/RT)_per_s": 20.7}}, "300 °C": {"log10_of_the_rate_per_s": {"ωB97M-V": -9.3, "PBE0-D3(BJ)": -7.1, "r²SCAN-D4": -6.2, "ωB97M(2)": -9.9}, "spread_across_methods_in_powers_of_ten": 3.7, "in_ωB97M-V": {"set_by": "the products' parting", "ΔH_kJ_per_mol": 329, "log10_of_the_prefactor_of_exp(−ΔH/RT)_per_s": 20.7}}, "400 °C": {"log10_of_the_rate_per_s": {"ωB97M-V": -4.8, "PBE0-D3(BJ)": -2.9, "r²SCAN-D4": -2.1, "ωB97M(2)": -5.3}, "spread_across_methods_in_powers_of_ten": 3.1, "in_ωB97M-V": {"set_by": "the products' parting", "ΔH_kJ_per_mol": 328, "log10_of_the_prefactor_of_exp(−ΔH/RT)_per_s": 20.7}}}, "species": [{"species": "Sn(OtBu)4", "name": "tetrakis(tert-butoxo)tin", "formula": "C16H36O4Sn", "spin": "singlet", "starts_relaxed": {"by the learned potential": 48, "by DFT, until clearly higher": 2}, "in_PBE0-D3(BJ)": {"bonds_to_the_centre": [{"ligand": "OtBu", "count": 4, "distances_Å": {"Sn–O": 1.95}, "bond_order": 0.73, "relaxed_force_constant_N_per_m": 321, "ligand's_intrinsic_charge_e": -0.44}], "angles_degrees": {"O–Sn–O": [107, 114]}, "centre's_charge_e": {"intrinsic": 1.77, "Bader": 2.46}, "dipole_moment_D": 0.01, "highest_filled_level_eV": -7.6, "orbital_gap_eV": 6.74, "zero_point_energy_kJ_per_mol": 1319.0, "entropy_at_298_K_J_per_mol_K": 757, "strongest_harmonic_infrared_bands_[cm⁻¹,km/mol]": [[621, 131], [976, 651], [1213, 548], [1391, 154], [3135, 330]], "atoms_Å": "Sn 0.000 0.000 0.000; C 2.344 -1.147 -2.490; C 1.050 -0.398 -2.776; C 1.195 0.469 -4.017; C -0.106 -1.374 -2.945; O 0.788 0.514 -1.708; H 2.598 -1.818 -3.314; H 2.247 -1.741 -1.579; H 3.164 -0.438 -2.359; H 0.268 1.012 -4.207; H 1.996 1.195 -3.873; H 1.429 -0.140 -4.892; H 0.056 -2.024 -3.807; H -1.044 -0.835 -3.089; H -0.204 -2.018 -2.066; C 1.627 3.208 0.242; C 1.594 2.153 1.338; C 1.600 2.804 2.712; C 2.772 1.200 1.199; O 0.358 1.439 1.266; H 2.539 3.805 0.302; H 0.771 3.877 0.343; H 1.587 2.736 -0.742; H 2.501 3.405 2.853; H 1.563 2.042 3.491; H 0.729 3.451 2.823; H 3.718 1.730 1.328; H 2.715 0.407 1.947; H 2.789 0.743 0.205; C -0.266 -1.790 2.700; C 0.232 -2.581 1.500; C -0.904 -3.379 0.875; C 1.372 -3.501 1.909; O 0.788 -1.707 0.516; H -1.101 -1.141 2.420; H 0.534 -1.172 3.111; H -0.624 -2.459 3.486; H -1.319 -4.093 1.590; H -1.704 -2.710 0.551; H -0.539 -3.933 0.009; H 1.755 -4.033 1.037; H 1.034 -4.234 2.644; H 2.188 -2.921 2.344; C -4.166 0.227 -0.608; C -2.878 0.826 -0.066; C -3.070 1.313 1.363; C -2.406 1.964 -0.960; O -1.932 -0.246 -0.074; H -4.476 -0.616 0.012; H -4.017 -0.132 -1.627; H -4.967 0.969 -0.612; H -2.133 1.709 1.760; H -3.825 2.101 1.409; H -3.396 0.488 1.998; H -2.210 1.601 -1.970; H -1.491 2.415 -0.566; H -3.159 2.752 -1.016"}}, {"species": "Sn(OtBu)3", "name": "tris(tert-butoxo)tin", "formula": "C12H27O3Sn", "spin": "doublet", "⟨S²⟩_in_ωB97M-V": 0.757, "starts_relaxed": {"by the learned potential": 48, "by DFT, until clearly higher": 2}, "in_PBE0-D3(BJ)": {"bonds_to_the_centre": [{"ligand": "OtBu", "count": 3, "distances_Å": {"Sn–O": 1.983}, "bond_order": 0.77, "relaxed_force_constant_N_per_m": 257, "ligand's_intrinsic_charge_e": -0.42}], "angles_degrees": {"O–Sn–O": [105]}, "centre's_charge_e": {"intrinsic": 1.27, "Bader": 1.78}, "centre's_intrinsic_spin_population": 0.55, "dipole_moment_D": 0.57, "highest_filled_level_eV": -6.27, "orbital_gap_eV": 2.71, "zero_point_energy_kJ_per_mol": 986.7, "entropy_at_298_K_J_per_mol_K": 644, "strongest_harmonic_infrared_bands_[cm⁻¹,km/mol]": [[968, 383], [1209, 437], [1386, 126], [3049, 127], [3134, 281]], "atoms_Å": "Sn 0.000 0.000 0.000; C -2.673 3.320 0.047; C -2.252 1.963 0.594; C -1.609 2.126 1.966; C -3.448 1.023 0.677; O -1.317 1.442 -0.345; H -1.809 3.983 -0.021; H -3.098 3.206 -0.950; H -3.420 3.785 0.693; H -1.326 1.152 2.374; H -0.723 2.760 1.895; H -2.304 2.589 2.669; H -3.889 0.893 -0.312; H -4.212 1.423 1.348; H -3.134 0.047 1.051; C 0.625 0.807 -3.150; C -0.091 -0.530 -2.998; C 0.524 -1.563 -3.931; C -1.579 -0.369 -3.280; O 0.077 -1.047 -1.682; H 1.682 0.700 -2.898; H 0.553 1.172 -4.176; H 0.172 1.561 -2.499; H 1.586 -1.683 -3.714; H 0.411 -1.262 -4.974; H 0.035 -2.529 -3.793; H -1.747 -0.026 -4.304; H -2.090 -1.324 -3.148; H -2.017 0.359 -2.594; C 0.670 -3.057 1.080; C -0.762 -2.617 1.360; C -1.169 -3.022 2.770; C -1.712 -3.218 0.332; O -0.872 -1.198 1.318; H 0.771 -4.140 1.178; H 0.961 -2.790 0.060; H 1.356 -2.585 1.787; H -2.180 -2.673 2.982; H -0.492 -2.577 3.501; H -1.144 -4.107 2.885; H -2.732 -2.882 0.526; H -1.425 -2.907 -0.673; H -1.693 -4.310 0.376"}}, {"species": "OtBu", "name": "tert-butoxyl radical", "formula": "C4H9O", "smiles": "CC(C)(C)[O]", "spin": "doublet", "⟨S²⟩_in_ωB97M-V": 0.754}], "run_times": ["search over shapes, conformers and spins, with the learned potential OrbMol-v2, 3 runs (14 to 57 atoms): 17 to 1,141 s each on 4 vCPUs (AMD EPYC, Intel Xeon).", "PBE0-D3(BJ) relaxations and vibrations, in the DFT code (57 atoms): 820 s on 32 vCPUs (AMD EPYC).", "single points in four functionals, with PBE0's charges and bond orders, in the DFT code (57 atoms): 354 s on 32 vCPUs (AMD EPYC).", "PBE0-D3(BJ) relaxations and vibrations, in the DFT code (43 atoms): 4,032 s on 16 vCPUs (AMD EPYC).", "single points in four functionals, with PBE0's charges and bond orders, in the DFT code (43 atoms): 300 s on 16 vCPUs (AMD EPYC).", "PBE0-D3(BJ) relaxations and vibrations, in the DFT code (14 atoms): 50 s on 4 vCPUs (AMD EPYC).", "single points in four functionals, with PBE0's charges and bond orders, in the DFT code (14 atoms): 85 s on 4 vCPUs (AMD EPYC).", "PBE0 single points without and with spin–orbit coupling, in the DFT code, 2 runs (43 to 57 atoms): 55 to 276 s each on 16 vCPUs (AMD EPYC).", "PBE0 single points without and with spin–orbit coupling, in the DFT code (14 atoms): 50 s on 4 vCPUs (AMD EPYC).", "PBE0-D3(BJ) single points of the two unrelaxed fragments, in the DFT code (43 atoms): 29 s on 16 vCPUs (AMD EPYC)."]}